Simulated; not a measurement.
{"material": "GaN with La on 8.33% of the cation sites, as a (0001) film at 0% biaxial strain", "series": ["GaN with 4 X on cation sites, in a cell of 48 formula units, as a film at 0% strain: the element X changes", "Wurtzites with 4 La on cation sites, in a cell of 48 formula units, as a film at 0% strain: the host changes", "GaN with n La on cation sites, in a cell of 48 formula units, as a film at 0% strain: the number n changes", "GaN with 4 La on cation sites, in a cell of 48 formula units, as a film: the strain changes"], "method": "Plane-wave PAW DFT in our DFT code, with static nuclei, in a neutral periodic cell of 48 formula units, Ga44La4N48. Structures were searched with the learned potential PET-MAD, which also proposed the steps, and relaxed on r²SCAN+rVV10's forces at the k-point (¼, ¼, ¼). Values in r²SCAN, PBEsol and LDA are each relaxed again in that functional, on its own lattice, and HSE06's are single points on the r²SCAN+rVV10 structures. Energies, gaps and charges are taken on four k-points that include Γ, after a search for lower electronic states, which also tries spin in the main method, and in the others if the gap is narrow. A gap is between the last filled and the first empty level there, a defect's included. The smooth cutoff is centred at 570 eV, or 510 eV in HSE06. The film is a bulk cell with no surfaces, whose plane is held at this strain from the same composition's stress-free wurtzite phase (positive is tensile). Its height is free. The cations are in one fixed quasi-random arrangement. Coordinations are Hoppe's effective ones, with their weighted bond lengths. The layered structure is the wurtzite's own cell, relaxed with each column's mean buckling held at zero, so it needn't be a minimum. Two cells' levels are lined up by the mean electrostatic potential at their N atoms. There is no vibrational, surface or interface energy.", "known_errors": ["The checks against measurements give mean differences, for r²SCAN+rVV10 unless another method is named. Our marks were set beforehand. A value's is in brackets, and changes between compositions or stresses have to be within 50% of their size, with 80% going the right way.", "The lattice constant a, against AlScN and GaScN films: 0.8% off on 13 values (mark 1%); the changes are 31% off; 9 of 9 go the right way. This met our marks.", "The ratio c/a, against AlScN, AlBN, GaScN and ZnMgO films: 0.9% off on 20 values (mark 1.5%); the changes are 33% off; 12 of 12 go the right way. This met our marks.", "The HSE06 gap, against AlScN, AlBN, AlYN and ZnMgO films: 12% off on 13 values (mark 10%); the changes are 39% off; 7 of 8 go the right way. This missed our marks.", "The dopant's share past which rock salt is lower than wurtzite, against where it first appears in films: 33% off on 4 values (mark 25%). This missed our marks. It's 49% against 35 to 40% in AlScN, 37% against 58% in ZnMgO, and 19% against 30% in AlCrN.", "Other dopants weren't checked, nor the effects of vacancies or strain.", "VASP's r²SCAN+rVV10 differs by 1% on 7 energies (of 339 meV per formula unit on average).", "In undoped crystals, on 33 energies (of 350 meV per formula unit on average), the differences from the RPA are 3% for r²SCAN+rVV10, 5% for r²SCAN, 9% for PBEsol, 6% for LDA and 4% for HSE06.", "A doped cell's stress-free phases are searched twice, the second time harder. So a lower form may remain.", "Another quasi-random arrangement of the dopants changed 36 energies between phases by 5% on average, and 27 meV per formula unit at most."], "energy_over_the_wurtzite_phase_meV_per_formula_unit": {"layered hexagonal (held flat)": {"r²SCAN+rVV10": 507.7, "r²SCAN": 492.4, "PBEsol": 480.0, "LDA": 506.9, "HSE06": 500.3, "methods_agree_on_the_sign": "yes"}}, "lowest_of_these": {"r²SCAN+rVV10": "wurtzite", "r²SCAN": "wurtzite", "PBEsol": "wurtzite", "LDA": "wurtzite", "HSE06": "wurtzite"}, "changes": {"from": "GaN with La on 8.33% of the cation sites, stress-free", "the layered hexagonal (held flat) phase's energy over the wurtzite phase's, in meV per formula unit": {"r²SCAN+rVV10": 72.5, "r²SCAN": 54.3, "PBEsol": 73.1, "LDA": 82.3, "HSE06": 65.7, "methods_agree_on_the_sign": "yes"}, "the wurtzite phase's gap, in eV": {"r²SCAN+rVV10": 0.0, "r²SCAN": 0.0, "PBEsol": 0.0, "LDA": 0.0, "HSE06": 0.0, "methods_agree_on_the_sign": "too close to tell"}, "the wurtzite phase's last filled and first empty levels, in eV": {"HSE06": [0.0, 0.0]}}, "phases": {"wurtzite": {"search": "PET-MAD relaxed 17 starts, of which 17 kept this phase, and r²SCAN+rVV10 refined 1.", "r²SCAN+rVV10": {"a_A": 3.248, "c_A": 5.249, "c_over_a": 1.616, "mean_u": 0.3787, "least_and_most_buckling_of_a_column_A": [0.44, 0.71], "volume_per_cation_site_A3": 23.98, "by_element": {"Ga": {"coordination": 4.0, "bond_A": 1.956, "bader_charge_e": 1.65}, "La": {"coordination": 4.1, "bond_A": 2.326, "bader_charge_e": 1.85}, "N": {"coordination": 3.8, "bond_A": 1.961, "bader_charge_e": -1.66}}, "mean_stress_in_the_plane_GPa": 0.0}, "r²SCAN": {"a_A": 3.256, "c_A": 5.26}, "PBEsol": {"a_A": 3.253, "c_A": 5.254}, "LDA": {"a_A": 3.222, "c_A": 5.208}, "gap_eV": {"r²SCAN+rVV10": 1.88, "r²SCAN": 1.88, "PBEsol": 1.43, "LDA": 1.61, "HSE06": 2.8}}, "layered hexagonal (held flat)": {"r²SCAN+rVV10": {"a_A": 3.248, "c_A": 5.338, "c_over_a": 1.643, "mean_u": 0.5, "least_and_most_buckling_of_a_column_A": [0.0, 0.0], "volume_per_cation_site_A3": 24.39, "by_element": {"Ga": {"coordination": 3.2, "bond_A": 1.871, "bader_charge_e": 1.66}, "La": {"coordination": 3.8, "bond_A": 2.293, "bader_charge_e": 1.86}, "N": {"coordination": 3.0, "bond_A": 1.87, "bader_charge_e": -1.68}}, "mean_stress_in_the_plane_GPa": -11.5}, "r²SCAN": {"a_A": 3.256, "c_A": 5.475}, "PBEsol": {"a_A": 3.253, "c_A": 5.341}, "LDA": {"a_A": 3.222, "c_A": 5.265}, "gap_eV": {"r²SCAN+rVV10": 1.99, "r²SCAN": 1.92, "PBEsol": 1.53, "LDA": 1.72, "HSE06": 2.83}, "last_filled_and_first_empty_levels'_shifts_from_the_wurtzite_phase_eV": {"HSE06": [-0.04, 0.0]}}}, "r²SCAN+rVV10_structure_of_the_wurtzite_phase": {"cell_A": [[9.745, 0.0, 0.0], [0.0, 11.253, 0.0], [0.0, 0.0, 10.497]], "fractional_positions": {"Ga": "0.9983 0.0032 0.0001; 0.1639 0.2511 0.9981; 0.0022 0.1676 0.2503; 0.1553 0.4150 0.2449; 0.9926 0.9993 0.5000; 0.1576 0.2525 0.4994; 0.9992 0.1673 0.7488; 0.1609 0.4191 0.7563; 0.9970 0.5012 0.0000; 0.1631 0.7498 0.0011; 0.0031 0.6682 0.2499; 0.1577 0.9161 0.2442; 0.9912 0.4977 0.5011; 0.1559 0.7555 0.4997; 0.0012 0.6644 0.7499; 0.1596 0.9149 0.7591; 0.3315 0.0007 0.0020; 0.5006 0.2458 0.0084; 0.3279 0.1748 0.2455; 0.5100 0.4051 0.2466; 0.5097 0.2430 0.4910; 0.3289 0.1576 0.7550; 0.3293 0.5035 0.0131; 0.4943 0.7537 0.9924; 0.3268 0.6834 0.2475; 0.5015 0.9226 0.2410; 0.5076 0.7547 0.5100; 0.3248 0.6722 0.7545; 0.5012 0.9167 0.7579; 0.6696 0.0013 0.9984; 0.8338 0.2490 0.9991; 0.6724 0.1623 0.2490; 0.8377 0.4086 0.2513; 0.6778 0.9950 0.4975; 0.8338 0.2479 0.4988; 0.6685 0.1550 0.7459; 0.8408 0.4149 0.7516; 0.6702 0.4960 0.0038; 0.8403 0.7547 0.9952; 0.8415 0.9223 0.2488; 0.6815 0.4973 0.5064; 0.8369 0.7504 0.5089; 0.6734 0.6702 0.7516; 0.8372 0.9174 0.7507", "La": "0.3368 0.9998 0.4937; 0.5006 0.4046 0.7541; 0.3299 0.5033 0.4772; 0.6645 0.6733 0.2503", "N": "0.0009 0.0073 0.1853; 0.1628 0.2525 0.1829; 0.9979 0.1626 0.4390; 0.1314 0.4052 0.4264; 0.0005 0.0023 0.6888; 0.1676 0.2508 0.6902; 0.9994 0.1677 0.9358; 0.1648 0.4181 0.9450; 0.9949 0.5029 0.1861; 0.1614 0.7510 0.1857; 0.9969 0.6621 0.4395; 0.1364 0.9096 0.4268; 0.0003 0.4988 0.6891; 0.1610 0.7541 0.6887; 0.0007 0.6652 0.9359; 0.1628 0.9166 0.9461; 0.3284 0.0054 0.1958; 0.5028 0.2403 0.1916; 0.3298 0.2003 0.4263; 0.5346 0.4041 0.4362; 0.3277 0.9916 0.7165; 0.4973 0.2097 0.6721; 0.3326 0.1690 0.9425; 0.4951 0.4164 0.9733; 0.3329 0.5039 0.2071; 0.4728 0.7679 0.1712; 0.3339 0.7081 0.4320; 0.5350 0.9038 0.4230; 0.3109 0.5124 0.6993; 0.4985 0.7504 0.6981; 0.3289 0.6674 0.9414; 0.5017 0.9213 0.9423; 0.6720 0.9994 0.1842; 0.8370 0.2454 0.1872; 0.6744 0.1584 0.4352; 0.8352 0.4119 0.4381; 0.6699 0.9911 0.6870; 0.8308 0.2484 0.6877; 0.6660 0.1680 0.9355; 0.8343 0.4142 0.9379; 0.6740 0.4764 0.1844; 0.8609 0.7659 0.1775; 0.6696 0.6641 0.4711; 0.8365 0.9118 0.4373; 0.6920 0.5093 0.6901; 0.8397 0.7534 0.6951; 0.6675 0.6672 0.9456; 0.8345 0.9203 0.9361"}}, "run_times": ["one phase's search with PET-MAD, and its r²SCAN+rVV10 relaxations in our DFT code (96 atoms): 190 s on 4 vCPUs (AMD EPYC).", "one phase's search with PET-MAD, and its r²SCAN+rVV10 relaxations in our DFT code (96 atoms): 157 s on 8 vCPUs (AMD EPYC).", "one phase's r²SCAN+rVV10 relaxations in our DFT code as a clamped film, with starts and steps from PET-MAD (96 atoms): 157 s on 8 vCPUs (AMD EPYC).", "one route's r²SCAN+rVV10 relaxations and elastic bands in our DFT code, with starts and steps from PET-MAD (96 atoms): 1,877 s on 8 vCPUs (Intel Xeon).", "r²SCAN+rVV10 single points in our DFT code, with a search for lower electronic states and Bader charges (96 atoms): 554 s on 8 vCPUs (Intel Xeon).", "the phases, bands and saddle relaxed again in r²SCAN, in our DFT code, with steps from PET-MAD (96 atoms): 1,466 s on 8 vCPUs (Intel Xeon).", "r²SCAN single points in our DFT code, with a search for lower electronic states (96 atoms): 90 s on 8 vCPUs (AMD EPYC).", "the phases, bands and saddle relaxed again in PBEsol, in our DFT code, with steps from PET-MAD (96 atoms): 1,946 s on 8 vCPUs (Intel Xeon).", "PBEsol single points in our DFT code, with a search for lower electronic states (96 atoms): 111 s on 8 vCPUs (Intel Xeon).", "the phases, bands and saddle relaxed again in LDA, in our DFT code, with steps from PET-MAD (96 atoms): 784 s on 8 vCPUs (Intel Xeon).", "LDA single points in our DFT code, with a search for lower electronic states (96 atoms): 55 s on 8 vCPUs (AMD EPYC).", "HSE06 single points in our DFT code, with a search for lower electronic states (96 atoms): 805 s on 16 vCPUs (AMD EPYC)."]}